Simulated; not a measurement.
{"formula": "CsNb2PS10", "space_group": "Pc", "property": "orbital make-up of the electronic states", "method": {"name": "r²SCAN+rVV10, with Löwdin's projections of the states", "program": "our DFT code", "known_error": "In our tests on 61 crystals, our DFT code and VASP agreed within 0.05 eV on a centre and 1 point on a share nine times in ten, but another choice of orbitals often changes a share by 10 to 60% of itself, and typically moves a centre by 0.1 eV, or by 0.3 for an early metal's d and 0.7 for a metal's p."}, "notes": ["Our DFT code projects the states on free atoms' orbitals, made orthogonal by Löwdin's method, and our own script averages over energy, so counts and shares are approximate.", "A shell's centre is the mean energy of the middle 80% of its filled states, over all its element's atoms, and its marks are the means around their 10% and 90% points. Its count includes its share of the bonds, so a formally empty shell has one too.", "Energies are from the valence-band top, and states are counted down to −17 eV. A shell may have gaps between its marks, so its centre is a mean and needn't be a level. Weight in a distant band can pull a mark far out, and the centre too.", "The shares of the highest filled and the lowest empty state are means over any states that are degenerate with them. Those within 0.3 eV can differ, since a flatter band nearby can outweigh that state.", "The rest of the states lies in shells that aren't named, such as most elements' outer s, or in no orbital, as between the atoms. Most metals' empty p shells aren't projected on, so their neighbours' counts and shares take in part of that weight.", "The empty d shell of Cs isn't projected on, so the other atoms' shares take in part of that weight.", "These states are calculated without spin–orbit coupling, which would split Cs 5p.", "The remaining notes are on the crystal's structure and ground state.", "The gap in r²SCAN+rVV10 is typically 20 to 30% too narrow, by our tests."], "structure": {"cell": {"a": 14.083, "b": 7.499, "c": 13.018, "beta": 97.76}, "sites": [["Cs", "2a", 0, 0.0066, 0], ["Cs", "2a", 0.4982, 0.0241, 0.7543], ["Nb", "2a", 0.2703, 0.4319, 0.1098], ["Nb", "2a", 0.2735, 0.4435, 0.4013], ["Nb", "2a", 0.7738, 0.4403, 0.872], ["Nb", "2a", 0.7777, 0.4352, 0.1635], ["P", "2a", 0.1992, 0.0944, 0.2532], ["P", "2a", 0.7013, 0.0944, 0.0091], ["S", "2a", 0.1023, 0.0953, 0.7551], ["S", "2a", 0.1401, 0.3809, 0.9565], ["S", "2a", 0.1453, 0.3544, 0.2403], ["S", "2a", 0.1484, 0.3678, 0.5172], ["S", "2a", 0.2681, 0.0866, 0.1235], ["S", "2a", 0.2937, 0.1032, 0.388], ["S", "2a", 0.301, 0.3396, 0.7563], ["S", "2a", 0.3946, 0.3498, 1.0006], ["S", "2a", 0.3969, 0.4521, 0.2743], ["S", "2a", 0.4036, 0.3911, 0.5453], ["S", "2a", 0.6038, 0.095, 0.5091], ["S", "2a", 0.6443, 0.3918, 0.7198], ["S", "2a", 0.6493, 0.3559, 0.0016], ["S", "2a", 0.6522, 0.3561, 0.2793], ["S", "2a", 0.7689, 0.0922, 0.8783], ["S", "2a", 0.7966, 0.0971, 0.1434], ["S", "2a", 0.8058, 0.3389, 0.5229], ["S", "2a", 0.9005, 0.4512, 0.036], ["S", "2a", 0.9034, 0.3709, 0.3107], ["S", "2a", 0.9028, 0.3703, 0.7659]], "relaxed_in": "r²SCAN+rVV10", "starting_structure": "a calculated one from the Materials Project"}, "values": {"filled_shells": {"Cs 5p": {"electrons_per_atom": 6.0, "centre_eV": -8.22, "lower_mark_eV": -8.4, "upper_mark_eV": -7.8}, "Nb 4d": {"electrons_per_atom": 4.0, "centre_eV": null, "lower_mark_eV": null, "upper_mark_eV": -0.3}, "P 3p": {"electrons_per_atom": 2.8, "centre_eV": null, "lower_mark_eV": null, "upper_mark_eV": -4.3}, "S 3p": {"electrons_per_atom": 4.4, "centre_eV": -3.57, "lower_mark_eV": -6.9, "upper_mark_eV": -1.2}}, "shares_within_0.3_eV_of_the_valence_band_top_percent": {"Nb 4d": 66, "S 3p": 30, "the rest": 4}, "shares_within_0.3_eV_of_the_conduction_band_bottom_percent": {"S 3p": 57, "Nb 4d": 32, "P 3p": 1, "the rest": 10}, "shares_of_the_highest_filled_state_percent": {"Nb 4d": 61, "S 3p": 36, "the rest": 3}, "shares_of_the_lowest_empty_state_percent": {"S 3p": 63, "Nb 4d": 26, "P 3p": 1, "the rest": 10}}, "ground_state": {"method": "r²SCAN+rVV10", "program": "our DFT code", "energy_above_hull_meV_per_atom": 0, "magnetic_order": "none"}, "notes_on_the_results": {"notes": ["Part of Nb 4d lies far down, among the s bands, which pull its lower mark down to −10.0 eV, and can pull its centre too, which comes out at −3.24 eV, so neither is given as a value.", "Part of P 3p lies far down, among the s bands, which pull its lower mark down to −13.4 eV, and can pull its centre too, which comes out at −8.19 eV, so neither is given as a value.", "The highest energy at which Cs 5p holds most of the states is −7.97 eV, and the next band begins 1.45 eV above that."]}, "run_times": {"this_property": ["Our DFT code, r²SCAN+rVV10 single point with density of states (56 atoms, 36 k-points, 160-point k-mesh for the density of states): 14 min on 16 vCPUs (AMD EPYC)."]}}